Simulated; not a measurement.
{"formula": "K2NaTlCl6", "space_group": "P2_1/c", "property": "Bader charges", "method": {"name": "r²SCAN+rVV10, with Bader's analysis of the density", "program": "our DFT code", "known_error": "In our tests on over 100 crystals, our DFT code's and VASP's mean charges of an element differed by 0.01 e in the median, and by about 0.3 e at most, in perchlorates, where our DFT code's match a calculation with all the electrons."}, "notes": ["A Bader charge is not an oxidation state: in a salt it's usually smaller, and in an alloy it also counts how the atoms share the space.", "Our own script averages the atoms' charges, and gives any maximum of the density on a bond between two like atoms of a non-metal or metalloid to those atoms.", "The values leave out spin–orbit coupling.", "The remaining notes are on the crystal's structure and ground state.", "The gap of a halide in r²SCAN+rVV10 is typically 25 to 35% too narrow, by our tests."], "caution": "The crystal's structure or ground state is in some doubt; see the notes after the results.", "values": {"mean_charges_e": {"K": 0.87, "Na": 0.88, "Tl": 1.41, "Cl": -0.67}, "mean_basin_volumes_Å3": {"K": 21.1, "Na": 8.9, "Tl": 17.4, "Cl": 33.4}}, "structure": {"cell": {"a": 7.041, "b": 7.494, "c": 12.356, "beta": 124.35}, "sites": [["K", "4e", 0.2222, 0.081, 0.7506], ["Na", "2a", 0, 0, 0], ["Tl", "2d", 0.5, 0, 0.5], ["Cl", "4e", 0.1473, 0.1867, 0.4504], ["Cl", "4e", 0.269, 0.7037, 0.4509], ["Cl", "4e", 0.3572, 0.0213, 0.2564]], "relaxed_in": "r²SCAN+rVV10", "starting_structure": "a calculated one from the Alexandria database"}, "ground_state": {"method": "r²SCAN+rVV10", "program": "our DFT code", "energy_above_hull_meV_per_atom": 0, "magnetic_order": "none"}, "notes_on_the_results": {"notes": ["The remaining notes are on the crystal's structure and ground state.", "Learned potentials relaxed some other structures of this formula and put them higher, and DFT didn't calculate them, so one may still be lower."]}, "run_times": {"this_property": ["Our DFT code, r²SCAN+rVV10 single point with Bader charges (20 atoms, 72 k-points): 24 s on 16 vCPUs (Intel Xeon)."]}}